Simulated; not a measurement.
{"formula": "Y2Pd2Ag3", "space_group": "C2/m", "property": "Bader charges", "method": {"name": "r²SCAN, with Bader's analysis of the density", "program": "our DFT code", "known_error": "In our tests on over 100 crystals, our DFT code's and VASP's mean charges of an element differed by 0.01 e in the median, and by about 0.3 e at most, in perchlorates, where our DFT code's match a calculation with all the electrons."}, "notes": ["A Bader charge is not an oxidation state: in a salt it's usually smaller, and in an alloy it also counts how the atoms share the space.", "Our own script averages the atoms' charges, and gives any maximum of the density on a bond between two like atoms of a non-metal or metalloid to those atoms.", "Electrons between the atoms, as in an electride, count as an atom's unless the density has a maximum there."], "structure": {"cell": {"a": 9.858, "b": 4.063, "c": 7.111, "beta": 95.86}, "sites": [["Y", "4i", 0.3826, 0, 0.6679], ["Pd", "4i", 0.0965, 0, 0.6451], ["Ag", "2a", 0, 0, 0], ["Ag", "4i", 0.3065, 0, 0.1155]], "relaxed_in": "r²SCAN", "starting_structure": "a calculated one from the Alexandria database"}, "values": {"mean_charges_e": {"Y": 1.72, "Pd": -1.15, "Ag": -0.38}, "mean_basin_volumes_Å3": {"Y": 15.9, "Pd": 23.6, "Ag": 20.9}}, "ground_state": {"method": "r²SCAN", "program": "our DFT code", "energy_above_hull_meV_per_atom": 30, "magnetic_order": "none"}, "run_times": {"this_property": ["Our DFT code, r²SCAN single point with Bader charges (7 atoms, 750 k-points): 12 s on 16 vCPUs (AMD EPYC)."]}}